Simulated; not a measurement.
{"formula": "Al7BN8", "space_group": "Cm", "property": "a dopant's or impurity's charge states, levels and formation energy", "of": {"defect": "Y on Al's site", "site": ["Al", "4b", 0.3422, 0.2447, 0.1726]}, "series": ["Guests on Al's site in Al7BN8 (Cm)", "Y on Al's site in different crystals"], "results": {"r²SCAN": {"method": {"name": "r²SCAN supercell at one k-point, searched from several starting structures in PBEsol, corrected for its size, and set against HSE06's band edges, with the energies of the states that are stable or nearly so from a larger supercell of 240 atoms", "program": "VASP 6.6.1 for the supercells and the alignment of the band edges, and our DFT code for the host's permittivities, gap in HSE06 and competing phases, with our own scripts for the search, the relaxations and the size correction", "known_error": "As it's run here, against 16 measured levels of s and p elements on a site (12 in Si or Ge), this method was 0.09 eV off on average, or 7% of the gap (34% at worst), where guessing mid-gap is 31% off. That passed our mark. It gave no value for 2 more. The tests of the method as it's run here weren't blind: the calculation, and our rules for which values count, were refined after results on those cases had been seen, though nothing was fitted to them. Formation energies were checked only for 8 interstitial 3d metals in Si, and were 0.43 eV (16%) from measured ones on average, and mostly too low.", "formation_energies": "They are VASP's, all lowered by 0.04 eV, which is our DFT code's difference from it on single points at a charge of 0, each with its own elements. That is because VASP's PAW files here are lighter."}, "values": {"host_band_gap_in_HSE06_eV": 5.08, "stable_charges": [3, 2, 0], "further_charges_may_be_stable": true, "transition_levels": [{"charges": "+3/+2", "above_valence_band_eV": 0.66, "below_conduction_band_eV": 4.43}, {"charges": "+2/0", "above_valence_band_eV": 1.12, "below_conduction_band_eV": 3.96}], "formation_energy_with_fermi_level_at_valence_band_top_eV": {"+3": -1.01, "+2": -0.35, "0": 1.9}, "formation_energy_with_fermi_level_in_mid_gap_eV": 1.9, "growth_for_these_energies": {"favours_the_defect": "most", "chemical_potentials_from_elements_at_0_K_eV": {"Y": -1.6, "Al": -0.94}, "in_equilibrium_with": ["the phases into which the crystal would decompose, in its place", "solid AlN from the Materials Project", "solid YN from the Materials Project"]}, "unpaired_electrons": {"+3": 1, "+2": 0, "0": 0}}, "bader_charges": {"method": "Bader's partition of r²SCAN's density in our DFT code, on VASP's structures and spins, in units of e. They are usually much smaller than formal charges.", "by_the_cell's_charge": {"+3": {"guest": 2.03, "atom_that_it_replaces": 2.5, "nearest_neighbours": [{"element": "N", "count": 5, "mean_charge": -2.1, "in_the_perfect_crystal": -2.44}]}, "+2": {"guest": 2.04, "atom_that_it_replaces": 2.5, "nearest_neighbours": [{"element": "N", "count": 5, "mean_charge": -2.2, "in_the_perfect_crystal": -2.44}]}, "0": {"guest": 1.97, "atom_that_it_replaces": 2.5, "nearest_neighbours": [{"element": "N", "count": 4, "mean_charge": -2.35, "in_the_perfect_crystal": -2.45}]}, "−2": {"guest": 1.83, "atom_that_it_replaces": 2.5, "nearest_neighbours": [{"element": "N", "count": 4, "mean_charge": -2.39, "in_the_perfect_crystal": -2.45}]}}}, "second_code": {"method": "Our DFT code repeated the stable states in r²SCAN as single points on VASP's structures and spins, with its own PAW files and its own energies of the elements. It then searched each for a lower electronic state, with the spin free and the atoms held. The structures, the band edges, any change in a larger supercell and any hydrogen-like estimate are taken from the first calculation, so those aren't checked.", "levels_above_valence_band": {"(+3/+2)": {"VASP_eV": 0.66, "dft_eV": 0.67, "difference_as_percent_of_the_gap": 0.3}, "(+2/0)": {"VASP_eV": 1.12, "dft_eV": 1.12, "difference_as_percent_of_the_gap": -0.1}}, "formation_energy_from_the_elements_in_mid_gap": {"VASP_eV": 1.28, "dft_eV": 1.23, "difference_as_percent": -3.5}, "search_by_charge": {"+3": "It found no state more than 0.05 eV lower.", "+2": "It found no state more than 0.05 eV lower.", "0": "It found no state more than 0.05 eV lower.", "−2": "It found no state more than 0.05 eV lower."}}, "g0w0": {"method": "Our DFT code ran G₀W₀ from r²SCAN, without spin–orbit coupling, on the host's own cell, with a k-mesh of 3×3×3, and on the defect's closed shells, with the supercell's 96 sites and one k-point. A closed shell's quasiparticle gives the level with the atoms held, and our own code corrects that for the cell's size, taking its charge as a point. VASP's energy of the relaxation that follows is added where an electron leaves, and subtracted where one arrives. A level that takes several electrons at once is the mean of its steps. These levels weren't converged in the cell's size or checked against measurements, and a d or f level can depend strongly on the functional from which G₀W₀ starts.", "host's_gap_eV": 5.84, "levels": {"(+3/+2)": {"r²SCAN's_level_as_percent_of_HSE06's_gap": 13, "G₀W₀'s_level_above_its_valence_band_eV": 0.5, "as_percent_of_its_gap": 9, "steps": [{"from_charge": 2, "to_charge": 3, "G₀W₀'s_level_with_the_atoms_held_eV": -0.15, "r²SCAN's_relaxation_energy_eV": 0.62, "change_in_a_larger_supercell_eV": 0.03}]}, "(+2/0)": {"r²SCAN's_level_as_percent_of_HSE06's_gap": 22, "G₀W₀'s_level_above_its_valence_band_eV": 1.32, "as_percent_of_its_gap": 23, "steps": [{"from_charge": 2, "to_charge": 1, "G₀W₀'s_level_with_the_atoms_held_eV": 4.59, "r²SCAN's_relaxation_energy_eV": 3.12, "change_in_a_larger_supercell_eV": 0.19}, {"from_charge": 0, "to_charge": 1, "G₀W₀'s_level_with_the_atoms_held_eV": 0.55, "r²SCAN's_relaxation_energy_eV": 0.46, "change_in_a_larger_supercell_eV": -0.03}]}}}}, "HSE06": {"method": {"name": "HSE06 supercell at one k-point, with the atoms relaxed from where r²SCAN left them after a search in PBEsol, and corrected for its size, with r²SCAN's changes of energy in a larger supercell of 240 atoms", "program": "Our DFT code, after the semilocal runs in VASP 6.6.1, with our own scripts for the search, the relaxations and the size correction", "known_error": "As it's run here, against 18 measured levels of s and p elements on a site (13 in Si or Ge), this method was 0.08 eV off on average, or 9% of the gap (36% at worst), and mostly too high, where guessing mid-gap is 32% off. That passed our mark. The tests of the method as it's run here weren't blind: the calculation, and our rules for which values count, were refined after results on those cases had been seen, though nothing was fitted to them."}, "values": {"host_band_gap_eV": 5.04, "stable_charges": null, "transition_levels": [{"charges": "+3/+2", "above_valence_band_eV": 0.53, "below_conduction_band_eV": 4.51}, {"charges": "+2/0", "above_valence_band_eV": 1.1, "below_conduction_band_eV": 3.95}, {"charges": "0/-2", "above_valence_band_eV": null, "below_conduction_band_eV": null}]}}, "DD-RSH-CAM": {"method": {"name": "DD-RSH-CAM supercell at one k-point, with the atoms relaxed from where r²SCAN left them after a search in PBEsol, and corrected for its size, with r²SCAN's changes of energy in a larger supercell of 240 atoms", "program": "Our DFT code, after the semilocal runs in VASP 6.6.1, with our own scripts for the search, the relaxations and the size correction", "known_error": "As it's run here, against 16 measured levels of s and p elements on a site (13 in Si or Ge), this method was 0.10 eV off on average, or 10% of the gap (42% at worst), and mostly too high, where guessing mid-gap is 31% off. That passed our mark. It gave no value for 2 more. The tests of the method as it's run here weren't blind: the calculation, and our rules for which values count, were refined after results on those cases had been seen, though nothing was fitted to them."}, "values": {"host_band_gap_eV": 5.89, "stable_charges": null, "transition_levels": [{"charges": "+3/+2", "above_valence_band_eV": 1.22, "below_conduction_band_eV": 4.67}, {"charges": "+2/0", "above_valence_band_eV": 1.75, "below_conduction_band_eV": 4.15}, {"charges": "0/-2", "above_valence_band_eV": null, "below_conduction_band_eV": null}]}}}, "agreement": "This defect has no settled list of stable charges in HSE06 or DD-RSH-CAM, so the functionals aren't compared on those, or on whether it has donor or acceptor levels. Of the levels that can be compared, (+3/+2) differs most: r²SCAN, HSE06 and DD-RSH-CAM put it 13%, 11% and 21% of the way up their gaps, and differ by 10% of the gap. Levels that aren't settled in HSE06 and DD-RSH-CAM are left out of this comparison, and may differ more. These results aren't independent: the hybrids start from r²SCAN's structures and spins, or from each other's, and try no other charge, and r²SCAN takes HSE06's band edges.", "formation_energy_from_the_elements_in_mid_gap": {"about": "The guest comes from its element at 0 K, and any atom that it replaces returns to its own, so no compound limits their chemical potentials. The Fermi level is in the middle of HSE06's gap, and each method has its own lowest charge there. The elements have r²SCAN's structures and magnetic orders in each method, but for weak moments and moves worth under 0.05 eV, and any change that r²SCAN found in a larger supercell is added in each. Unless it's noted otherwise, the r²SCAN and rev-vdW-DF2 values are VASP's, shifted by our DFT code's difference from it on single points in r²SCAN. The HSE06 value comes from the same code and supercells as its levels, with no dispersion forces. The rev-vdW-DF2 value comes from single points in VASP on r²SCAN's structures and spins, at each charge within 0.5 eV of the lowest in r²SCAN. HSE06's and rev-vdW-DF2's formation energies haven't been checked against measurements. HSE06's value rests on elemental Y, and a hybrid is poorly suited to a metal with partly filled d bands.", "r²SCAN": {"program": "VASP, shifted towards our DFT code", "charge": 0, "energy_eV": 1.23}, "HSE06": {"program": "our DFT code", "charge": 0, "energy_eV": 1.13, "by_charge_with_fermi_level_at_valence_band_top_eV": {"+3": -1.6, "+2": -1.07, "0": 1.13}}, "rev-vdW-DF2": {"program": "VASP, shifted towards our DFT code", "charge": 0, "energy_eV": 1.4}, "agreement": {"on_the_sign": "they agree", "spread_eV": 0.27, "spread_as_percent_of_the_mean_size": 22}}, "explaining_quantities": {"about": "These are for the first supercell, and the charges that came out stable, except those whose energy is only an estimate. Each functional relaxes from the last one's structure, and stops once it's predicted to gain under 8 meV more (16 in r²SCAN, after its first step), so distances may be a few hundredths of an Å off its own minimum, or still the last one's. One k-point can split bonds that should be equal, by as much as 6% for a soft centre in a narrow gap, and so a splitting of that size doesn't show a real distortion. A guest's move off its site may be false too. Orbitals are Kohn–Sham ones at the supercell's one k-point, which misses the band edges, and count from that functional's own valence-band top with no correction for the cell's charge, so they aren't transition levels. The nearest atoms needn't all be bonded.", "host_band_edges_on_r²SCAN's_structure_with_the_mean_potentials_aligned": {"r²SCAN": {"valence_band_top_eV": 0.0, "conduction_band_bottom_eV": 4.35}, "HSE06": {"valence_band_top_eV": -0.65, "conduction_band_bottom_eV": 4.43}}, "host_static_permittivity_in_r²SCAN_principal_values": [8.9, 9.5, 9.6], "r²SCAN": {"moments_and_shares": "within VASP's atomic spheres", "nearest_atoms_of_the_replaced_atom_Å": {"N": [1.85, 1.88, 1.93, 1.93]}, "by_charge": {"+3": {"nearest_atoms_Å": {"N": [2.14, 2.2, 2.25, 2.48, 2.55]}, "guest_off_its_site_Å": 0.34, "largest_move_of_a_host_atom_Å": 1.45, "the_cell's_moment_μB": 1, "moment_on_the_guest_μB": 0.03, "highest_filled_orbital": {"eV": 0.09, "percent_on_the_guest": 13}, "lowest_empty_orbital": {"eV": 1.24, "percent_on_the_guest": 9}}, "+2": {"nearest_atoms_Å": {"N": [2.14, 2.23, 2.27, 2.35, 2.55]}, "guest_off_its_site_Å": 0.33, "largest_move_of_a_host_atom_Å": 1.29, "the_cell's_moment_μB": 0, "highest_filled_orbital": {"eV": 0.57, "percent_on_the_guest": 12}, "lowest_empty_orbital": {"eV": 3.74, "percent_on_the_guest": 27}}, "0": {"nearest_atoms_Å": {"N": [2.17, 2.2, 2.21, 2.21]}, "guest_off_its_site_Å": 0.19, "largest_move_of_a_host_atom_Å": 0.78, "the_cell's_moment_μB": 0, "highest_filled_orbital": {"eV": 0.5, "percent_on_the_guest": 20}, "lowest_empty_orbital": {"eV": 4.69, "percent_on_the_guest": 7}}, "-2": {"is_settled": false, "nearest_atoms_Å": {"N": [2.18, 2.21, 2.22, 2.24]}, "guest_off_its_site_Å": 0.12, "largest_move_of_a_host_atom_Å": 0.52, "the_cell's_moment_μB": 0, "highest_filled_orbital": {"eV": 3.07, "percent_on_the_guest": 26}, "lowest_empty_orbital": {"eV": 4.99, "percent_on_the_guest": 40}}}}, "HSE06": {"moments_and_shares": "Hirshfeld's and Voronoi's, in our DFT code", "nearest_atoms_of_the_replaced_atom_Å": {"N": [1.85, 1.88, 1.93, 1.93]}, "by_charge": {"+3": {"is_settled": false, "nearest_atoms_Å": {"N": [2.15, 2.21, 2.24, 2.48, 2.52]}, "guest_off_its_site_Å": 0.37, "largest_move_of_a_host_atom_Å": 1.49, "the_cell's_moment_μB": 1, "moment_on_the_guest_μB": 0.03, "highest_filled_orbital": {"eV": 0.09, "percent_on_the_guest": 4}, "lowest_empty_orbital": {"eV": 2.36, "percent_on_the_guest": 3}}, "+2": {"is_settled": false, "nearest_atoms_Å": {"N": [2.14, 2.23, 2.25, 2.35, 2.52]}, "guest_off_its_site_Å": 0.33, "largest_move_of_a_host_atom_Å": 1.29, "the_cell's_moment_μB": 0, "highest_filled_orbital": {"eV": 0.51, "percent_on_the_guest": 3}, "lowest_empty_orbital": {"eV": 4.69, "percent_on_the_guest": 13}}, "0": {"is_settled": false, "nearest_atoms_Å": {"N": [2.15, 2.19, 2.19, 2.2]}, "guest_off_its_site_Å": 0.19, "largest_move_of_a_host_atom_Å": 0.8, "the_cell's_moment_μB": 0, "highest_filled_orbital": {"eV": 0.42, "percent_on_the_guest": 6}, "lowest_empty_orbital": {"eV": 5.44, "percent_on_the_guest": 2}}, "-2": {"is_settled": false, "nearest_atoms_Å": {"N": [2.17, 2.19, 2.21, 2.23]}, "guest_off_its_site_Å": 0.13, "largest_move_of_a_host_atom_Å": 0.54, "the_cell's_moment_μB": 0, "highest_filled_orbital": {"eV": 3.3, "percent_on_the_guest": 12}, "lowest_empty_orbital": {"eV": 5.74, "percent_on_the_guest": 14}}}}, "DD-RSH-CAM": {"moments_and_shares": "Hirshfeld's and Voronoi's, in our DFT code", "nearest_atoms_of_the_replaced_atom_Å": {"N": [1.85, 1.88, 1.93, 1.93]}, "by_charge": {"+3": {"is_settled": false, "nearest_atoms_Å": {"N": [2.15, 2.21, 2.24, 2.49, 2.55]}, "guest_off_its_site_Å": 0.37, "largest_move_of_a_host_atom_Å": 1.57, "the_cell's_moment_μB": 1, "moment_on_the_guest_μB": 0.02, "highest_filled_orbital": {"eV": 0.08, "percent_on_the_guest": 4}, "lowest_empty_orbital": {"eV": 3.85, "percent_on_the_guest": 4}}, "+2": {"is_settled": false, "nearest_atoms_Å": {"N": [2.14, 2.23, 2.25, 2.35, 2.53]}, "guest_off_its_site_Å": 0.31, "largest_move_of_a_host_atom_Å": 1.3, "the_cell's_moment_μB": 0, "highest_filled_orbital": {"eV": 0.48, "percent_on_the_guest": 3}, "lowest_empty_orbital": {"eV": 5.62, "percent_on_the_guest": 13}}, "0": {"is_settled": false, "nearest_atoms_Å": {"N": [2.15, 2.19, 2.19, 2.2]}, "guest_off_its_site_Å": 0.19, "largest_move_of_a_host_atom_Å": 0.8, "the_cell's_moment_μB": 0, "highest_filled_orbital": {"eV": 0.4, "percent_on_the_guest": 6}, "lowest_empty_orbital": {"eV": 6.4, "percent_on_the_guest": 2}}, "-2": {"is_settled": false, "nearest_atoms_Å": {"N": [2.19, 2.2, 2.21, 2.23]}, "guest_off_its_site_Å": 0.15, "largest_move_of_a_host_atom_Å": 0.58, "the_cell's_moment_μB": 0, "highest_filled_orbital": {"eV": 3.42, "percent_on_the_guest": 12}, "lowest_empty_orbital": {"eV": 6.6, "percent_on_the_guest": 16}}}}}, "structure": {"host": {"relaxed_in": "r²SCAN", "relaxed_by": "our DFT code", "cell": {"a": 9.766, "b": 6.092, "c": 7.183, "beta": 132.7}, "sites": [["Al", "2a", 0, 0, 0], ["Al", "2a", 0.0951, 0, 0.6771], ["Al", "2a", 0.5158, 0, 0.004], ["Al", "4b", 0.2637, 0.2519, 0.5113], ["Al", "4b", 0.3422, 0.2447, 0.1726], ["B", "2a", 0.5887, 0, 0.6741], ["N", "2a", 0.3234, 0, 0.0039], ["N", "2a", 0.4203, 0, 0.671], ["N", "2a", 0.7938, 0, 0.9766], ["N", "2a", 0.9055, 0, 0.6749], ["N", "4b", 0.0727, 0.2707, 0.5221], ["N", "4b", 0.1504, 0.2458, 0.1743]], "starting_structure": "an ordered model of a disordered alloy, made by putting other elements into a structure from the Materials Project or the Crystallography Open Database and relaxing it with the learned potential PET-OMat"}, "defect_in_r²SCAN": {"supercell_vectors_Å": [[9.766, 0.0, 0.005], [4.883, -9.137, 0.003], [-0.018, 0.0, -10.558]], "the_16_nearest_atoms_from_the_guest_by_charge_Å": {"+3": [["N", 0.5, -1.72, -1.18], ["N", 0.31, 1.56, -1.53], ["N", -2.23, -0.06, -0.25], ["N", -0.81, -0.87, 2.17], ["N", 0.48, 2.19, 1.21], ["N", 2.72, -0.01, -0.28], ["Al", -0.42, 1.39, 2.52], ["Al", 2.2, 1.53, -1.24], ["Al", -0.22, 2.93, -0.36], ["Al", 2.33, -1.62, -1.18], ["Al", -0.23, -3.12, -0.28], ["Al", -2.6, 1.48, -1.19], ["Al", -2.94, 0.07, 1.43], ["Al", -0.21, -1.6, -2.86], ["B", 0.07, -1.95, 2.66], ["B", -0.25, 1.48, -2.96]], "+2": [["N", 0.51, -1.71, -1.19], ["N", 0.3, 1.6, -1.53], ["N", -2.25, -0.03, -0.26], ["N", -0.72, -0.69, 2.12], ["N", 0.47, 2.18, 1.24], ["N", 2.73, 0.02, -0.27], ["Al", -0.44, 1.28, 2.53], ["Al", 2.18, 1.56, -1.23], ["Al", -0.22, 2.95, -0.33], ["Al", 2.34, -1.59, -1.17], ["Al", -0.23, -3.08, -0.26], ["B", 0.02, -1.82, 2.65], ["Al", -2.6, 1.51, -1.17], ["Al", -2.89, 0.06, 1.45], ["Al", -0.21, -1.56, -2.86], ["B", -0.26, 1.52, -2.94]], "0": [["N", 0.6, -1.79, -1.07], ["N", 0.51, -0.39, 2.11], ["N", 0.45, 1.65, -1.4], ["N", -2.21, -0.11, -0.06], ["N", 2.79, -0.05, -0.05], ["N", 0.6, 2.42, 1.39], ["Al", -0.09, 1.31, 2.63], ["Al", 2.31, 1.51, -1.05], ["Al", -0.1, 2.96, -0.19], ["Al", 2.37, -0.11, 1.8], ["Al", -2.55, 1.45, -1.0], ["Al", 2.44, -1.64, -0.99], ["Al", -2.6, -0.1, 1.74], ["B", -0.13, -1.66, 2.67], ["Al", -0.13, -3.16, -0.09], ["B", -0.14, 1.49, -2.8]], "-2, not settled": [["N", 0.68, -1.74, -1.13], ["N", -2.21, 0.0, -0.06], ["N", 0.48, -0.26, 2.15], ["N", 0.42, 1.73, -1.37], ["N", 2.85, 0.02, -0.07], ["Al", 2.33, 0.08, 1.77], ["Al", 2.26, 1.6, -0.95], ["Al", 0.02, 1.64, 2.46], ["Al", -0.01, 3.03, 0.0], ["Al", -2.58, 0.07, 1.74], ["Al", -2.51, 1.57, -0.98], ["Al", 2.51, -1.56, -1.0], ["Al", -0.04, -3.13, -0.18], ["Al", -0.07, -1.55, -2.76], ["B", -0.25, -1.21, 2.92], ["Al", -2.63, -1.51, -1.0]]}}}, "notes": {"on all the methods": ["Charges from +4 to −4 were calculated, in a supercell of 96 atoms whose images lie 9.8 Å apart. There, at one mean-value k-point, away from Γ, VASP relaxed 218 defect structures with PBEsol, and then, with r²SCAN, the best at each charge that the defect held. A relaxation stops, often at its first step in the second functional, once it is predicted to gain under 4 meV more in the first or 8 meV in the second (16 after its first step), and that gain is counted. One that runs out of steps may have up to 50 meV left. The size correction (after Kumagai and Oba) uses a static permittivity of 8.9 to 9.6 by axis. Of the structures in PBEsol, 76 began from random distortions on the reported site, at charges of +3, +2, +1, 0, −1, −2 and −3, and eleven of these came to no usable end. Where PBEsol left other forms near the best there, the lowest few were relaxed in r²SCAN too. Last, five in PBEsol began from the best structure of a nearby charge, which led to a lower state at a charge of 0. That stage, with its finds carried to nearby charges, lowered the first supercell's own state by 0.19 eV at 0 and 0.20 eV at −2. Since the first supercell's size can decide between close structures, one more of them, at a charge of −2, was relaxed in r²SCAN in a larger one too. No clearly lower state came of that. Each of three sites of Al had its own search through the charges. The numbers here are for the site Al5, on which the defect costs least in r²SCAN, to within 0.1 eV, in mid-gap. Of the five sites that Al has, only three were calculated.", "At a charge of +2 at least one starting structure didn't settle, or moved atoms too far out for this cell, and is left out.", "The levels on the other sites are only for information, and are from r²SCAN's energies in the first supercell, counted from HSE06's valence-band top. On Al4 it costs 0.15 eV more in mid-gap, and has (+1/0) at 0.95 eV; (0/−2) at 4.81 eV. On Al3 it costs 0.39 eV more in mid-gap, and has (+1/0) at 0.79 eV; (0/−2) at 4.94 eV.", "An electron that might trap itself beside it wasn't sought.", "This Y has its usual valence at a charge of 0, so at −2 the last electrons may be trapped on the host's atoms beside it.", "This Y has no valence electron left to give once the defect's charge is 0, so at +2 the further holes are on the host's atoms.", "Only the nearest neighbours are listed, so longer bonds may be left out.", "An element's sites are numbered in the order in which the structure lists them.", "Every value leaves out spin–orbit coupling, which in r²SCAN hardly changes the host's gap.", "The host was relaxed with its symmetry kept. On a coarser k-mesh that both codes took, VASP's gap with the supercell's PAW files differs from our DFT code's in HSE06 by −0.005 eV (−0.1%), and in DD-RSH-CAM by −0.019 eV (−0.3%).", "DD-RSH-CAM's share of exact exchange comes from the electronic permittivity in r²SCAN, and wasn't made self-consistent. Fitted to the screening in the random-phase approximation on r²SCAN's bands, its inverse range is 1.45 Å⁻¹.", "The search can still miss a lower structure. In 91 settled defects of a random sample, twelve further random starting structures at each charge that they held lowered the least energy at some Fermi level by over 0.1 eV in 11, in r²SCAN's first supercell. The median of those falls was 0.4 eV (17% of the gap), and the largest 1.9 eV. Counting unstable charges too, 27 of 424 states fell by over 0.1 eV. This record's values include no such further random structures.", "At a charge of 0 and −2, the search's last stage replaced its earlier state, for a gain of under 0.5 eV. That earlier state could still be the lower in a larger supercell or a hybrid.", "To scale any error here, 0.1 eV is 2% of this crystal's gap in HSE06. The tests and other runs of ours that the methods' notes cite mostly used earlier builds of the programs."], "on r²SCAN": ["Aligned by the mean electrostatic potential, HSE06's valence-band top lies 0.65 eV below r²SCAN's, and its conduction-band bottom 0.08 eV above r²SCAN's, whose gap is 4.35 eV with the supercell's settings. Unless it is said below, a deep level stays put while those edges move, so its depth changes by that edge's shift.", "With r²SCAN, VASP also relaxed the states that are stable or nearly so in a larger supercell, of 240 atoms whose images lie 14.4 Å apart, and corrected them likewise. That changed their energies by −0.25 eV at +3, −0.22 eV at +2, −0.03 eV at +1, −0.04 eV at +1 with the hole trapped, −0.05 eV at 0, −0.05 eV at −1 and −0.09 eV at −2. The results include those changes, while the structures and the relaxation that follows a capture are the first cell's. Any other charge takes the change of the nearest one that was repeated without a trapped carrier. Counting from the valence-band top, the first cell alone gave (+3/+2) at 0.62 eV; (+2/+1) at 1.02 eV; (+1/0) at 1.06 eV; (0/−2) at 4.72 eV. Not all of that is settled.", "The level (+2/0) takes more than one electron at once, but there the charge +1 lies 0.08 eV higher with its hole self-trapped (and its self-interaction taken out), so near that a negative U isn't shown.", "At a charge of 0, it has 4 N at 2.17 to 2.21 Å, where Al had 4 N at 1.85 to 1.93 Å, and one N atom has moved 0.8 Å towards the defect's site. At a charge of +2, it has 5 N at 2.14 to 2.55 Å, where Al had 4 N at 1.85 to 1.93 Å, and lies 0.3 Å off the site, and 2 N atoms have moved 1.0 to 1.3 Å off their sites, and two N have formed a bond of 1.59 Å. At a charge of −2, it has 4 N at 2.18 to 2.24 Å, where Al had 4 N at 1.85 to 1.93 Å. At a charge of +3, with one unpaired electron and 56% of the atoms' spin on one N, it has 5 N at 2.14 to 2.55 Å, where Al had 4 N at 1.85 to 1.93 Å, and lies 0.3 Å off the site, and one N atom has moved 1.4 Å off its site, and two N have formed a bond of 1.44 Å.", "At a charge of −4 it or the atoms near it can rearrange, but the best such structure that was found misses being stable by 0.80 eV where it comes nearest: it has 4 N at 2.17 to 2.23 Å, where Al had 4 N at 1.85 to 1.93 Å.", "These energies put the crystal 135 meV per atom above its competing phases of other formulas, so it is taken as level with them, which narrows the chemical potentials' range or fixes them.", "The following capture's numbers are only for information, and aren't settled, since one of its two states is never stable. At a charge of +1 the defect can capture an electron from the conduction-band bottom, which frees 4.04 eV. The atoms then move, by 1.4 amu^½ Å in mass-weighted distance, and give 0.69 eV to phonons, so the emission peaks at 3.35 eV. Of that relaxation, 0.22 eV is the correction for the cell's size, mostly for the ions' polarisation beyond it. The motion and its forces are only those within the cell. By the forces that set off that motion, the phonons' mean energy is 85 meV, and so the Huang–Rhys factor is 8.1. That makes the band 0.57 eV wide at half its height in the cold, and 0.59 eV at 300 K. The two states' parabolas cross 4.1 eV up, which is the classical barrier to capture without light. Any error in HSE06's gap passes into these energies. This capture is at the level (+1/0), 1.05 eV above the valence-band top and 4.04 eV below the conduction-band bottom. That isn't among the levels above, since the state at a charge of +1 misses being stable by 0.08 eV where it comes nearest. In that state the hole traps itself. 44% of its orbital is on one N, with 22% on one Y and 20% in all on two more N nearby. The first N's bond to B, of 1.54 Å, lengthens by 0.02 Å, its 2 bonds to Al, of 1.87 to 1.90 Å, lengthen by between 0.07 and 0.10 Å, and its bond to Y, of 2.20 Å, lengthens by 0.02 Å.", "At a charge of −2, but for the move of the conduction-band bottom to HSE06's, electrons are bound hardly more deeply than in the perfect crystal, if at all, and may lie on the host. So that charge isn't counted. Whether a charge more negative than 0 is stable isn't known, since that turns on an energy that this method can't give.", "These numbers aren't settled, and are only for information. With the Fermi level at the valence-band top, the formation energy came out at 6.67 eV at a charge of −1, 11.30 eV at −2, 17.02 eV at −3 and 22.27 eV at −4. Counted from the valence-band top, the runs put the level (0/−2) at 4.71 eV.", "With the Fermi level at the valence-band top, the formation energy is 0.39 eV at a charge of +4 and 0.85 eV at +1. By these runs those charges are never stable, and in a larger cell the defect may not keep +4.", "N₂ is taken as no richer than at 1000 K and 1 bar, and all else is at 0 K. With the Fermi level less than 0.34 eV above the valence-band top its energy is below zero, so it would form until it had pushed the Fermi level back. No growth is in equilibrium with so unstable a crystal. ", "The supercell's shape and volume were held, and the strain around this Y reaches its images, so the formation energies may be too high or too low.", "Where Y has a partly filled d shell, its levels are less sure, since r²SCAN misplaces such a shell. HSE06 often makes so wide a gap too narrow, by a few tenths of an eV or, in the widest, by over 2 eV, so levels may lie further from one edge or both than is given, and one just inside the true gap may be missed. The edges' error also passes into the formation energies of charged states, and of those with a shallow or localised carrier.", "The chemical potentials rest on energies at 0 K in r²SCAN, by our DFT code, of the elements, the host and any competing phases, each relaxed within its symmetry and searched for lower magnetic states in small cells. Those phases were picked from lists of known and predicted crystals by earlier calculations and learned potentials' estimates, so one may have been missed. Unmeasured cells that seem to be only the host with a little of the guest weren't counted.", "The formation energy depends only on the difference between the two chemical potentials, and other pairs may give the same."], "on HSE06": ["Our DFT code then relaxed the perfect cell and ten of the defect's structures in HSE06, on the same lattice. The perfect cell's atoms moved by up to 0.01 Å, which gained 0.01 eV, and the defect's structures were given the same moves beforehand. The valence-band top and the gap of 5.04 eV are HSE06's by our DFT code for the crystal's own cell, whose atoms were relaxed likewise, but on a k-mesh and with its symmetry kept. That narrowed the gap by 0.04 eV.", "The study in r²SCAN has these doubts. At a charge of −2, but for the move of the conduction-band bottom to HSE06's, electrons are bound hardly more deeply than in the perfect crystal, if at all, and may lie on the host. So that charge isn't counted. Whether a charge more negative than 0 is stable isn't known, since that turns on an energy that this method can't give. The hybrid started only from its structures, so a level beside a charge of −2 isn't settled here either.", "At each structure's end our DFT code searched for a lower electronic state, with the net spin free. The atoms were held in that search, so it can miss a state that is lower only once they have moved. For the states that count it found none more than 0.03 eV lower.", "With r²SCAN, VASP also relaxed the states that are stable or nearly so in a larger supercell, of 240 atoms whose images lie 14.4 Å apart, and corrected them likewise. That changed their energies by −0.25 eV at +3, −0.22 eV at +2, −0.04 eV at +1, −0.05 eV at 0, −0.05 eV at −1 and −0.09 eV at −2. HSE06 wasn't run in that cell, and its energies at those charges are given the same changes. Any other charge takes the change of the nearest one that was repeated without a trapped carrier. Where its own hole is spread and not trapped, that state takes the change of the one without it.", "As the Fermi level rises through the gap, the defect's charge seems to go from +3 to +2, then 0, then −2. (+3/+2) lies 0.53 eV above the valence-band top and 4.51 eV below the conduction-band bottom. (+2/0) lies 1.10 eV above the valence-band top and 3.95 eV below the conduction-band bottom. It takes more than one electron at once (negative U), and there the charge +1 lies 0.35 eV higher. (0/−2) isn't settled, and came out 4.57 eV above the valence-band top and 0.47 eV below the conduction-band bottom. It takes more than one electron at once (negative U), and there the charge −1 lies 0.12 eV higher.", "Counting from the valence-band top, the study from r²SCAN's energies, in HSE06's gap of 5.08 eV on r²SCAN's structure, has (+3/+2) at 0.66 eV; (+2/0) at 1.12 eV; (0/−2) at 4.70 eV. Not all of that study's levels are settled.", "At a charge of 0, it has 4 N at 2.15 to 2.20 Å, where Al had 4 N at 1.85 to 1.93 Å, and one N atom has moved 0.8 Å towards the defect's site. At a charge of +2, it has 5 N at 2.14 to 2.52 Å, where Al had 4 N at 1.85 to 1.93 Å, and lies 0.3 Å off the site, and 2 N atoms have moved 1.1 to 1.3 Å off their sites, and two N have formed a bond of 1.56 Å. At a charge of −2, it has 4 N at 2.17 to 2.23 Å, where Al had 4 N at 1.85 to 1.93 Å. At a charge of +3, with one unpaired electron and 53% of the atoms' spin on one N, it has 5 N at 2.15 to 2.52 Å, where Al had 4 N at 1.85 to 1.93 Å, and lies 0.4 Å off the site, and one N atom has moved 1.5 Å off its site, and two N have formed a bond of 1.40 Å.", "At a charge of −4 it can rearrange, but the best such structure that was found misses being stable by 0.53 eV where it comes nearest: it has 4 N at 2.17 to 2.21 Å, where Al had 4 N at 1.85 to 1.93 Å.", "The defect's own relaxation in HSE06 gained 0.06 eV at +4, 0.05 eV at +3, 0.02 eV at +2, 0.02 eV at +1, 0.02 eV at 0, 0.03 eV at −1, 0.02 eV at −2, 0.01 eV at −3 and 0.02 eV at −4.", "The following capture's numbers are only for information, and aren't settled, since one of its two states isn't counted as stable. At a charge of +2 the defect can capture an electron from the conduction-band bottom, which frees 3.60 eV. The atoms then move, by 7.7 amu^½ Å in mass-weighted distance, and give 2.96 eV to phonons, so the emission peaks at 0.64 eV. Of that relaxation, 0.14 eV is the correction for the cell's size, mostly for the ions' polarisation beyond it. The motion and its forces are only those within the cell. By the forces that set off that motion, the phonons' mean energy is 37 meV, and so the Huang–Rhys factor is 79. That makes the band 0.78 eV wide at half its height in the cold, and 0.99 eV at 300 K. The two states' parabolas cross 0.03 eV up, which is the classical barrier to capture without light. Any error in HSE06's gap passes into these energies. This capture is at the level (+2/+1), 1.45 eV above the valence-band top and 3.60 eV below the conduction-band bottom. That isn't among the levels above, since the state at a charge of +1 misses being stable by 0.35 eV where it comes nearest. In that state, with one unpaired electron and 55% of the atoms' spin on one N, it has 4 N at 2.16 to 2.25 Å, where Al had 4 N at 1.85 to 1.93 Å, and lies 0.3 Å off the site, and one N atom has moved 0.9 Å towards the defect's site.", "HSE06 often makes so wide a gap too narrow, by a few tenths of an eV or, in the widest, by over 2 eV, so levels may lie further from one edge or both than is given, and one just inside the true gap may be missed.", "The search can miss holes that are trapped on separate anions, and the hybrid was given a further start for them only where its notes say so, on one choice of atoms. So a state with several holes may lie lower than any here, by some tenths of an eV or more, which would move or add levels on the valence band's side."], "on DD-RSH-CAM": ["Our DFT code then relaxed the perfect cell and ten of the defect's structures in DD-RSH-CAM, on the same lattice. The perfect cell's atoms hardly moved. The valence-band top and the gap of 5.89 eV are DD-RSH-CAM's by our DFT code for the crystal's own cell, whose atoms were relaxed likewise, but on a k-mesh and with its symmetry kept. That hardly changed the gap. DD-RSH-CAM's share of exact exchange falls from 100% at short range to 23% at long range, which is the inverse of the crystal's electronic permittivity, and is half way between at 0.3 Å.", "The study in r²SCAN has these doubts. At a charge of −2, but for the move of the conduction-band bottom to HSE06's, electrons are bound hardly more deeply than in the perfect crystal, if at all, and may lie on the host. So that charge isn't counted. Whether a charge more negative than 0 is stable isn't known, since that turns on an energy that this method can't give. The hybrid started only from its structures, so a level beside a charge of −2 isn't settled here either.", "At each structure's end our DFT code searched for a lower electronic state, with the net spin free. The atoms were held in that search, so it can miss a state that is lower only once they have moved. For the states that count it found none more than 0.03 eV lower.", "With r²SCAN, VASP also relaxed the states that are stable or nearly so in a larger supercell, of 240 atoms whose images lie 14.4 Å apart, and corrected them likewise. That changed their energies by −0.25 eV at +3, −0.22 eV at +2, −0.04 eV at +1, −0.05 eV at 0, −0.05 eV at −1 and −0.09 eV at −2. DD-RSH-CAM wasn't run in that cell, and its energies at those charges are given the same changes. Any other charge takes the change of the nearest one that was repeated without a trapped carrier. Where its own hole is spread and not trapped, that state takes the change of the one without it.", "As the Fermi level rises through the gap, the defect's charge seems to go from +3 to +2, then 0, then −2. (+3/+2) lies 1.22 eV above the valence-band top and 4.67 eV below the conduction-band bottom. (+2/0) lies 1.75 eV above the valence-band top and 4.15 eV below the conduction-band bottom. It takes more than one electron at once (negative U), and there the charge +1 lies 0.41 eV higher. (0/−2) isn't settled, and came out 5.16 eV above the valence-band top and 0.73 eV below the conduction-band bottom. It takes more than one electron at once (negative U), and there the charge −1 lies 0.23 eV higher.", "Counting from the valence-band top, the study from r²SCAN's energies, in HSE06's gap of 5.1 eV, has (+3/+2) at 0.66 eV; (+2/0) at 1.12 eV; (0/−2) at 4.70 eV. That puts (+3/+2) 4.43 eV, (+2/0) 3.96 eV and (0/−2) 0.38 eV below HSE06's conduction-band bottom. Not all of that study's levels are settled.", "At a charge of 0, it has 4 N at 2.15 to 2.20 Å, where Al had 4 N at 1.85 to 1.93 Å, and one N atom has moved 0.8 Å towards the defect's site. At a charge of +2, it has 5 N at 2.14 to 2.53 Å, where Al had 4 N at 1.85 to 1.93 Å, and lies 0.3 Å off the site, and 2 N atoms have moved 1.1 to 1.3 Å off their sites, and two N have formed a bond of 1.57 Å. At a charge of −2, it has 4 N at 2.19 to 2.23 Å, where Al had 4 N at 1.85 to 1.93 Å. At a charge of +3, with one unpaired electron and 59% of the atoms' spin on one N, it has 5 N at 2.15 to 2.55 Å, where Al had 4 N at 1.85 to 1.93 Å, and lies 0.4 Å off the site, and one N atom has moved 1.6 Å off its site, and two N have formed a bond of 1.38 Å.", "At a charge of −4 it can rearrange, but the best such structure that was found misses being stable by 0.17 eV where it comes nearest: it has 4 N at 2.17 to 2.21 Å, where Al had 4 N at 1.85 to 1.93 Å.", "The defect's own relaxation in DD-RSH-CAM gained 0.10 eV at +4, 0.13 eV at +3, 0.03 eV at +2, 0.05 eV at +1, 0.03 eV at 0, 0.04 eV at −1, 0.03 eV at −2, 0.02 eV at −3 and 0.03 eV at −4.", "The following capture's numbers are only for information, and aren't settled, since one of its two states isn't counted as stable. At a charge of +2 the defect can capture an electron from the conduction-band bottom, which frees 3.74 eV. The atoms then move, by 7.6 amu^½ Å in mass-weighted distance, and give 2.85 eV to phonons, so the emission peaks at 0.89 eV. Of that relaxation, 0.14 eV is the correction for the cell's size, mostly for the ions' polarisation beyond it. The motion and its forces are only those within the cell. By the forces that set off that motion, the phonons' mean energy is 39 meV, and so the Huang–Rhys factor is 73. That makes the band 0.79 eV wide at half its height in the cold, and 0.98 eV at 300 K. The two states' parabolas cross 0.07 eV up, which is the classical barrier to capture without light. Any error in DD-RSH-CAM's gap passes into these energies. This capture is at the level (+2/+1), 2.16 eV above the valence-band top and 3.74 eV below the conduction-band bottom. That isn't among the levels above, since the state at a charge of +1 misses being stable by 0.41 eV where it comes nearest. In that state, with one unpaired electron and 62% of the atoms' spin on one N, it has 4 N at 2.16 to 2.26 Å, where Al had 4 N at 1.85 to 1.93 Å, and lies 0.3 Å off the site, and one N atom has moved 0.9 Å towards the defect's site.", "The search can miss holes that are trapped on separate anions, and the hybrid was given a further start for them only where its notes say so, on one choice of atoms. So a state with several holes may lie lower than any here, by some tenths of an eV or more, which would move or add levels on the valence band's side."]}, "run_times": ["HSE06 single point, with a search for lower states, in our DFT code, 2 runs (96 atoms): 156 to 588 s each on 8 vCPUs (AMD EPYC, Intel Xeon).", "HSE06 relaxation, with a search for lower states, in our DFT code, 11 runs (96 atoms): 151 to 2,231 s each on 8 vCPUs (AMD EPYC, Intel Xeon).", "HSE06 band edges of the host in our DFT code (16 atoms): 18 s on 16 vCPUs (AMD EPYC).", "HSE06 relaxation of the host's own cell in our DFT code (16 atoms): 50 s on 8 vCPUs (AMD EPYC).", "HSE06 band edges of the host in our DFT code (16 atoms): 128 s on 8 vCPUs (Intel Xeon).", "DD-RSH-CAM single point, with a search for lower states, in our DFT code, 2 runs (96 atoms): 243 to 498 s each on 8 vCPUs (AMD EPYC, Intel Xeon).", "DD-RSH-CAM relaxation, with a search for lower states, in our DFT code, 11 runs (96 atoms): 151 to 2,871 s each on 8 vCPUs (AMD EPYC, Intel Xeon).", "DD-RSH-CAM band edges of the host in our DFT code (16 atoms): 27 s on 16 vCPUs (AMD EPYC).", "DD-RSH-CAM relaxation of the host's own cell in our DFT code (16 atoms): 93 s on 8 vCPUs (AMD EPYC).", "DD-RSH-CAM band edges of the host in our DFT code (16 atoms): 83 s on 8 vCPUs (AMD EPYC).", "HSE06 single point of a reference in our DFT code, 2 runs (1 to 2 atoms): 12 to 66 s each on 8 vCPUs (AMD EPYC, Intel Xeon).", "r²SCAN single point, with a search for lower states, in our DFT code, 5 runs (96 atoms): 30 to 125 s each on 8 vCPUs (AMD EPYC, Intel Xeon).", "r²SCAN single point of a reference in our DFT code, 2 runs (1 to 2 atoms): 3 to 10 s each on 8 vCPUs (AMD EPYC, Intel Xeon).", "G₀W₀ of the host in our DFT code (16 atoms): 20 s on 16 vCPUs (AMD EPYC).", "G₀W₀ of a doped supercell in our DFT code, 2 runs (96 atoms): 59 to 194 s each on 16 vCPUs (AMD EPYC, Intel Xeon)."]}